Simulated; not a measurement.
{"formula": "CsHgGeSe3", "space_group": "C2/m", "property": "spin–orbit splittings at the band edges", "method": {"name": "r²SCAN with spin–orbit coupling", "program": "dft", "known_error": "In our tests on 11 semiconductors with no atom heavier than tellurium, r²SCAN's split-off energies were typically 5% under the measured ones (in Carrier and Wei, arXiv:cond-mat/0403409), while its gaps are usually too narrow, and its spin splittings have had only one test against measurement (Sakano et al., arXiv:1205.3005)."}, "notes": ["The bands, and so the gap, were made self-consistent with spin–orbit coupling, with no atom moved.", "The crystal has an inversion, which with time reversal keeps every level twofold, so no band's spins are split.", "Coordinates of k are in the reciprocal axes of the conventional cell.", "The remaining notes are on the crystal's structure and ground state.", "The gap in r²SCAN+rVV10 is typically 20 to 30% too narrow, by our tests."], "structure": {"cell": {"a": 12.813, "b": 7.659, "c": 8.173, "beta": 106.6}, "sites": [["Cs", "4i", 0.1666, 0, 0.7245], ["Hg", "4g", 0, 0.2596, 0], ["Ge", "4i", 0.4963, 0, 0.6479], ["Se", "4i", 0.3386, 0, 0.1425], ["Se", "8j", 0.1, 0.2427, 0.313]], "relaxed_in": "r²SCAN+rVV10", "starting_structure": "a calculated one from the Alexandria database"}, "values": {"r²SCAN_gap_without_the_coupling_eV": 1.64, "r²SCAN_gap_with_the_coupling_eV": 1.6, "valence_top_at": "Γ", "conduction_bottom_at": "near k = (0.92, 0, −0.5)", "valence_spin_splitting_meV": 0, "valence_spin_splitting_coefficient_α_eV_Å": 0, "conduction_spin_splitting_meV": 0, "conduction_spin_splitting_coefficient_α_eV_Å": 0}, "ground_state": {"method": "r²SCAN+rVV10", "program": "dft", "energy_above_hull_meV_per_atom": 39, "magnetic_order": "none"}, "notes_on_the_results": {"notes": ["Without the coupling, neither edge is a threefold level that lies clear of the other bands, so no split-off energy is given."]}, "run_times": {"this_property": ["r²SCAN single point, 2 runs (12 atoms): 11 s (24 k-points) and 28 s (100 k-points) on 4 vCPUs (Intel Xeon).", "r²SCAN single point with band energies (12 atoms, 24 k-points, bands at 63 k-points): 9 s on 16 vCPUs (Intel Xeon).", "r²SCAN single point with band energies, 3 runs (12 atoms, 24 k-points): from 14 s (bands at 11 k-points) to 23 s (bands at 22 k-points) on 4 vCPUs (Intel Xeon), summing to 53 s.", "r²SCAN+SOC single point with band energies (12 atoms, 24 k-points, with a search for the band edges over many further k-points): 12 s on 16 vCPUs (AMD EPYC).", "Together these used 12 vCPU-minutes."]}}